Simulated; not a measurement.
{"formula": "K3VF6", "space_group": "C2/m", "property": "orbital make-up of the electronic states", "method": {"name": "r²SCAN+U (U = 1 eV on V), with Löwdin's projections of the states", "program": "our DFT code", "known_error": "In our tests on eleven compounds of Cr to Ni, VASP's U, which acts on other orbitals than our DFT code's, gave the d states 1 to 9 points more of the valence edge, in one made the lowest empty state another band's, and moved the d states' centre up by up to 0.4 eV and the anion's p down by up to 0.6 in the five where those were compared, while another choice of orbitals often changes a share by 10 to 60% of itself."}, "notes": ["Our DFT code projects the states on free atoms' orbitals, made orthogonal by Löwdin's method, and our own script averages over energy, so counts and shares are approximate.", "A shell's centre is the mean energy of the middle 80% of its filled states, over all its element's atoms, and its marks are the means around their 10% and 90% points. Its count includes its share of the bonds, so a formally empty shell has one too.", "What a shell has below the lowest energy that is counted, as in the 2s bands of N, O and F, is left out, so its count can be short.", "Energies are from the valence-band top, and states are counted down to −12 eV, or −17 for K 3p. A shell may have gaps between its marks, so its centre is a mean and needn't be a level. Weight in a distant band can pull a mark far out, and the centre too.", "The U lowers the filled states of the shell that it acts on and raises the empty ones, so these figures depend on its size.", "The shares of the highest filled and the lowest empty state are means over any states that are degenerate with them. Those within 0.3 eV can differ, since a flatter band nearby can outweigh that state.", "The rest of the states lies in shells that aren't named, such as most elements' outer s, or in no orbital, as between the atoms. Most metals' empty p shells aren't projected on, so their neighbours' counts and shares take in part of that weight.", "The remaining notes are on the crystal's structure and ground state.", "In our tests on five chlorides and bromides, the gap in r²SCAN with a U was up to 1.5 eV too narrow. We have tested no fluoride, whose gap may be several eV too narrow.", "r²SCAN+U can choose the wrong magnetic order, or give one to a crystal that really has none.", "With a U, an order of the d orbitals can distort a crystal far more than it really does."], "caution": "The crystal's structure or ground state is in some doubt; see the notes after the results.", "structure": {"cell": {"a": 10.429, "b": 6.074, "c": 6.266, "beta": 123.52}, "sites": [["K", "2a", 0, 0, 0], ["K", "4i", 0.241, 0, 0.7279], ["V", "2d", 0, 0.5, 0.5], ["F", "4i", 0.2918, 0, 0.1943], ["F", "8j", 0.0577, 0.2744, 0.347]], "relaxed_in": "r²SCAN+U (U = 1 eV on V)", "starting_structure": "a calculated one from the Materials Cloud three-dimensional crystals database, as copied in the data set Massive Atomic Diversity"}, "values": {"filled_shells": {"K 3p": {"electrons_per_atom": 6.0, "centre_eV": -12.98, "lower_mark_eV": -13.2, "upper_mark_eV": -12.6}, "V 3d": {"electrons_per_atom": 2.9, "centre_eV": -2.38, "lower_mark_eV": -5.6, "upper_mark_eV": 0.0}, "F 2p": {"electrons_per_atom": 5.7, "centre_eV": -4.56, "lower_mark_eV": -5.6, "upper_mark_eV": -3.7}}, "shares_within_0.3_eV_of_the_valence_band_top_percent": {"V 3d": 80, "F 2p": 18, "the rest": 2}, "shares_within_0.3_eV_of_the_conduction_band_bottom_percent": {"V 3d": 88, "F 2p": 10, "the rest": 2}, "shares_of_the_highest_filled_state_percent": {"V 3d": 79, "F 2p": 20, "the rest": 1}, "shares_of_the_lowest_empty_state_percent": {"V 3d": 87, "F 2p": 10, "the rest": 2}, "other_spins_edge_below_the_valence_band_top_eV": 3.6, "other_spins_edge_above_the_conduction_band_bottom_eV": 1.25, "top_and_bottom_have_opposite_spins": false}, "ground_state": {"method": "r²SCAN+U", "program": "our DFT code", "energy_above_hull_meV_per_atom": 5, "magnetic_order": "ferromagnetic", "kind_of_order_is_decided_in_this_method": false}, "notes_on_the_results": {"notes": ["The highest energy at which K 3p holds most of the states is −12.59 eV, and the next band begins 6.60 eV above that.", "The remaining notes are on the crystal's structure and ground state.", "The crystal's relaxation moved far from the starting structure.", "The crystal's relaxation began in space group Fm-3m with 10 atoms in the primitive cell, and didn't keep that symmetry.", "The crystal lies 5 meV per atom above another structure of this formula, one built by analogy in space group P2_1/c.", "The magnetic order is undecided, since the lowest states are too close to rank with confidence.", "The electrons with a U may settle in several states, and this is the lowest that a search found in this cell."]}, "run_times": {"this_property": ["Our DFT code, r²SCAN+U single point with density of states (10 atoms, 5×5×5 k-mesh, 11×11×11 k-mesh for the density of states, spin-polarised): 39 s on 16 vCPUs (AMD EPYC)."]}}